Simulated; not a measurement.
{"formula": "Zn2P2S6", "space_group": "C2/m", "property": "the gap in a hybrid whose exact exchange follows the crystal's screening at every distance", "method": {"name": "a range-separated dielectric-dependent hybrid, starting from the crystal as relaxed in r²SCAN+rVV10", "program": "dft", "run_in": "DD-RSH-CAM with spin–orbit coupling", "in_general": "DD-RSH-CAM (Chen et al., 2018, Phys. Rev. Materials 2, 073803) has full exact exchange at short range, and at long range a share 1/ε∞, by r²SCAN. Elements beyond Ni bring spin–orbit coupling, except beside some lanthanides. Zero-point motion is omitted. On 37 semiconductors without O or Cu, at measured cells, its mean error was 0.16 eV, and plain HSE06's 0.22. Many oxides' gaps are 0.5 to 1 eV too wide. The DFT code gives the permittivity, the screening and the levels. Our own scripts fit the range, and find the band edges, taking levels between the k-mesh's points from a like hybrid of shorter range."}, "caution": "Some of these results are doubtful; see the notes after them.", "structure": {"cell": {"a": 5.946, "b": 10.297, "c": 6.758, "beta": 106.93}, "sites": [["Zn", "4g", 0, 0.1674, 0], ["P", "4i", 0.4434, 0, 0.8303], ["S", "4i", 0.2505, 0, 0.2462], ["S", "8j", 0.2474, 0.3345, 0.2474]], "relaxed_in": "r²SCAN+rVV10", "starting_structure": "a calculated one from the Materials Project"}, "values": {"band_gap_by_DD-RSH-CAM_in_eV": 3.71, "excess_of_the_least_direct_gap_over_the_band_gap_by_DD-RSH-CAM_in_eV": 0.33, "electronic_permittivity_by_r²SCAN": 6.04, "inverse_range_of_the_screening_in_Å⁻¹": 1.29}, "notes_on_the_results": {"notes": ["The DFT code calculated the crystal as relaxed in r²SCAN+rVV10, with no atom moved, and made its orbitals self-consistent in the dielectric-dependent hybrid DD-RSH-CAM. Here its share of exact exchange falls from 100% at short range to 16.6% at long range, and the rest is PBE's. The share is half way down when two electrons are 0.37 Å apart.", "The share at long range is the inverse of the electronic permittivity, which by perturbation theory in r²SCAN is 6.04, the mean of the principal values 4.30, 6.91 and 6.92. One share is a rough description of screening that differs so much by direction.", "The inverse range, μ = 1.29 Å⁻¹, is fitted to the screening, as calculated at 822 wavevectors in the random-phase approximation on r²SCAN's bands.", "Band gap in DD-RSH-CAM, with spin–orbit coupling: 3.71 eV, indirect, from a point near k = (0.33, 1, −0.4) to Γ. The least direct gap is 4.04 eV, at a point near k = (0.33, 1, −0.4). Without the coupling the band gap is the same. Here k is in the reciprocal axes of the conventional cell."]}, "run_times": {"this_calculation": ["r²SCAN DFPT permittivity and Born charges with their ground state (10 atoms, 84 k-points, further k-points of its own for the field's response): 21 s on 16 vCPUs (AMD EPYC).", "RPA@r²SCAN dielectric matrix at one q-point with its ground state (10 atoms, 3 k-points, 826 empty bands, 150 eV screening cutoff): 10 s on 16 vCPUs (AMD EPYC).", "DD-RSH-CAM single point (10 atoms, 48 k-points): 54 s on 16 vCPUs (Intel Xeon).", "DD-RSH-CAM's screened stand-in single point with band energies (10 atoms, 48 k-points, bands at 8 k-points): 1.8 min on 16 vCPUs (Intel Xeon).", "r²SCAN+SOC single point with band energies (10 atoms, 32 k-points, with a search for the band edges over many further k-points): 14 s on 16 vCPUs (Intel Xeon).", "DD-RSH-CAM+SOC single point (10 atoms, 48 k-points): 3.0 min on 16 vCPUs (AMD EPYC).", "DD-RSH-CAM's screened stand-in+SOC single point with band energies (10 atoms, 48 k-points, bands at 1 k-point): 3.4 min on 16 vCPUs (AMD EPYC).", "Together these used 2.6 vCPU-hours."]}}